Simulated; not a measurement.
{"formula": "TaCoSn", "space_group": "F-43m", "property": "Pockels effect", "method": {"name": "r²SCAN perturbation theory for χ⁽²⁾, the Raman tensors, the Born charges and the vibrations at Γ, in a clamped cell at 0 K and at low optical frequency", "program": "The DFT code, with our own scripts for combining those by Veithen, Gonze and Ghosez's formula", "known_error": "In our tests on three crystals whose gaps in r²SCAN are under 1.5 eV, CdSe's r was 0.9 times the measured one, GaAs's 1.4 times, and CuCl's had the wrong sign."}, "notes": ["r is in Voigt's notation, with x, y and z along a, b and c. Symmetry gives the entries that aren't listed, and all change sign in the inverted crystal.", "Each largest value is over all polarisations of the light and directions of the field. The field's sense, which isn't given, is the one that makes r positive, and its parts' signs follow that.", "A field E changes the refractive index n by −n³rE/2.", "A direction in square brackets is a lattice vector's.", "The values leave out spin–orbit coupling.", "The remaining notes are on the crystal's structure and ground state.", "In an intermetallic compound, boride, carbide or silicide of a transition metal, the gap in r²SCAN can be too wide as well as too narrow."], "values": {"largest_r_pm_per_V": 1.87, "largest_n3r_pm_per_V": 160, "largest_n3r_over_the_permittivity_along_the_field_pm_per_V": 5.42, "of_the_largest_r": {"light_polarised": "along [111]", "field": "along [111]", "electrons_part_pm_per_V": 0.82, "ions_part_pm_per_V": 1.05, "clamped_permittivity_along_the_field": 29.5, "vibrations_that_give_most": [{"frequency_cm-1": 261, "part_pm_per_V": 0.58, "kinetic_energy": "80% on Co and 16% on Sn"}, {"frequency_cm-1": 184, "part_pm_per_V": 0.47, "kinetic_energy": "51% on Sn and 46% on Ta"}]}, "r_pm_per_V": {"r41": -1.62}, "electrons_parts_pm_per_V": {"r41": -0.71}, "ions_parts_pm_per_V": {"r41": -0.91}, "refractive_index": 4.402}, "structure": {"cell": {"a": 5.919}, "sites": [["Ta", "4a", 0, 0, 0], ["Co", "4c", 0.25, 0.25, 0.25], ["Sn", "4b", 0.5, 0.5, 0.5]], "relaxed_in": "r²SCAN", "starting_structure": "a calculated one from the Materials Cloud three-dimensional crystals database, as copied in the data set Massive Atomic Diversity"}, "ground_state": {"method": "r²SCAN", "program": "dft", "energy_above_hull_meV_per_atom": 0, "magnetic_order": "none"}, "notes_on_the_results": {"notes": ["The electrons' response keeps r²SCAN's own gap, which is about 1.2 eV on its k-mesh, though a mesh can miss the band edges. The cell is clamped, as above its acoustic resonances, so the part that a piezoelectric strain adds is left out.", "The product n³r is largest for about the same light and field as r.", "The ratio of n³r to the clamped permittivity along the field is largest for about the same light and field as r."]}, "run_times": {"this_property": ["r²SCAN DFPT Raman tensors and χ⁽²⁾ with their ground state (3 atoms, 6×6×6 k-mesh, 8×8×8 k-mesh for the density and further k-points of its own for the field's response): 13 s on 16 vCPUs (AMD EPYC).", "r²SCAN DFPT Γ-point phonons, permittivity and Born charges with their ground state (3 atoms, 7×7×7 k-mesh, 7×7×7 k-mesh for the density and further k-points of its own for the field's response): 10 s on 4 vCPUs (Intel Xeon).", "Together these used 4.1 vCPU-minutes."]}}